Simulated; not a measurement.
{"step": "AlF2I* → AlFI* + F*", "face": "Al₃Ta(110)", "about": "Part of a network of reactions for the thermal atomic layer deposition of Al3Ta on itself. The slab was cut from the crystal at rev-vdW-DF2's lattice (a = 3.846, c = 8.550 Å), and is 8.1 Å thick, with its lowest 57% of atoms held and Al outermost. In rev-vdW-DF2 it had the lowest surface energy of 23 endings of 9 low-index faces that aren't polar, each in its smallest cell, at chemical potentials midway between those of the film's equilibria with its two neighbouring solids. In rev-vdW-DF2's tests of this slab with Cl, CO and an adatom, a finer k-mesh than the energies' moved an energy of adsorption by up to 0.01 eV (0.7%), a wider cell (where the site was the same) by 0.01 eV (0.6%), and more held layers by 0.04 eV (2.3%), where the percentages are of those energies' mean size.", "method": "Plane-wave PAW DFT in our DFT code. rev-vdW-DF2 made the structures and vibrations, from starts that learned potentials proposed, and r²SCAN+rVV10, optB88-vdW and RPBE are single points on those structures. optB88-vdW is close kin to rev-vdW-DF2, so their agreement shows little, and RPBE has no dispersion, so it binds large fragments too weakly. A star marks what is adsorbed. Each fragment is alone in its cell on a clean face, where a film that grows is crowded and rough. Energies are electronic, with no zero-point energy unless they say so. The slab is Al66Ta18, with its lowest 48 atoms held, in a cell of 1.40 nm² by 25 Å, with a dipole correction. Its k-mesh is 2×2 shifted for structures and 3×3 for energies, which are extrapolated from a Gaussian smearing of 0.2 eV. Each energy had a search for lower electronic states. rev-vdW-DF2's also tested for a magnet, and the other methods have spin only where it found one. Wavenumbers are with the slab held still, so by the reduced mass the stretch of a bond to one of its atoms is too low, by up to about half where that atom is much the lighter. Reactants and products are each at their lowest found, and apart, from runs that aren't among those timed here. Free molecules and solids were relaxed in rev-vdW-DF2 too, in cells and meshes of their own, and each method has one cutoff for them and the slab. Atoms count as bonded within 1.22 times the sum of their covalent radii plus 0.1 Å, and hollows of different stacking aren't told apart.", "search": "The learned potential PET-MAD began 18 scans and 40 guesses with the bonds half made, and refined the lowest, which it also tried at 24 other places. Another learned potential climbed from 32 copies of the lowest tops. DFT tried 4 of the lowest paths, and a lower one may exist. Moves between sites and conformers are taken to be faster than the step. One calculator jumped between all these structures, which is the likely cause of any warning on its trajectory's energy.", "known_errors": ["Against 15 barriers of small molecules on Ru, Rh, Ir and NiAl, derived from measurements (three are those of functionals that match molecular beams, one of them RPBE), the mean absolute error was 0.41 eV (46% of the mean size) in rev-vdW-DF2, 0.50 (55%) in r²SCAN+rVV10, 0.35 (39%) in optB88-vdW and 0.16 (18%) in RPBE. On average rev-vdW-DF2 put the 7 from the gas 0.56 eV (77%) too low, the 5 splittings on the surface 0.29 eV (31%) too low and the 3 recombinations 0.28 eV (22%) too high. In rev-vdW-DF2, 29 differences between them of over 0.2 eV (0.87 on average) were 58% off, and 86% had the right sign. So rev-vdW-DF2 missed our pass mark (0.2 eV and 25%, with differences under 50% off and 85% right in sign). RPBE met it. Trends between faces are barely tested. No measured case had a halogen, a precursor or a large ligand, or was on Mo or a silicide.", "In all 26 whole reactions that were checked against tabulated enthalpies (of metal halides, carbonyls and RuO₄), all four methods put the way from the gaseous precursor to the film too far uphill, by a mean 1.6 to 1.9 eV a molecule (47% to 57% of the mean size). Their spread doesn't show this error, and how it's shared among the steps is unknown.", "A random 162 steps were searched again on PET-MAD alone, about three times as hard and from another seed. In rev-vdW-DF2 its top was over 0.1 eV lower (about 14% of a typical barrier) in 24, and that much higher in 11. Only 10 of the lower ones were converged saddles that lead to the products, and those were at most 0.5 eV lower.", "As a test of the program alone, VASP made r²SCAN+rVV10 single points on the same structures for 1099 steps of smaller fragments without spin. Its barriers differed from our DFT code's by a mean 0.004 eV (0.6% of their mean size), and by at most 0.03."], "outcome": "The top is a saddle that was converged on DFT's forces, with a negative curvature along its mode. DFT relaxations from its two sides gave the structures before and after it. Those could stop at 0.05 eV/Å, so either may be a shelf and no true minimum.", "top_above_the_reactants_eV": {"rev-vdW-DF2": 0.75, "r²SCAN+rVV10": 0.86, "optB88-vdW": 0.76, "RPBE": 0.72, "range": "0.14 eV, 18% of their mean size (0.11 eV without RPBE)"}, "top_above_the_free_molecule_eV": {"rev-vdW-DF2": -1.77, "r²SCAN+rVV10": -1.92, "optB88-vdW": -1.78, "RPBE": -1.04, "range": "0.88 eV, 54% of their mean size (0.15 eV without RPBE)", "signs": "agree"}, "reaction_energy_eV": {"rev-vdW-DF2": 0.77, "r²SCAN+rVV10": 0.88, "optB88-vdW": 0.79, "RPBE": 0.69, "range": "0.19 eV, 24% of their mean size (0.11 eV without RPBE)", "signs": "agree"}, "rates": {"about": "By transition-state theory, at kT/h over the highest in free energy of the top and the two sides, with no tunnelling, diffusion or count of equivalent paths. Where two fragments meet, a constant is per site, and is to be multiplied by both coverages. The adsorbate's atoms vibrate harmonically on a rigid slab, with imaginary modes and those under 50 cm⁻¹ raised to that, which understates the entropy of what is loosely bound.", "°C": [200, 300, 400], "forward": {"rev-vdW-DF2_zero_point_change_to_the_top_eV": -0.03, "rev-vdW-DF2_prefactor_over_the_top_at_300_°C_per_s": "8.5e+12", "log10_rate_constant_per_s": {"rev-vdW-DF2": [5.2, 6.6, 7.5], "r²SCAN+rVV10": [4.0, 5.6, 6.7], "optB88-vdW": [5.1, 6.5, 7.5], "RPBE": [5.5, 6.8, 7.8], "range": [1.5, 1.2, 1.1], "range_without_RPBE": [1.2, 1.0, 0.8]}}, "backward": {"rev-vdW-DF2_zero_point_change_to_the_top_eV": -0.01, "rev-vdW-DF2_prefactor_over_the_top_at_300_°C_per_s": "3.7e+12", "log10_rate_constant_per_s": {"rev-vdW-DF2": [12.8, 12.8, 12.8], "r²SCAN+rVV10": [12.8, 12.8, 12.7], "optB88-vdW": [13.0, 12.9, 12.9], "RPBE": [12.3, 12.4, 12.4], "range": [0.7, 0.5, 0.5], "range_without_RPBE": [0.2, 0.1, 0.2]}}, "from_the_gas": {"about": "Of an ideal gas that is trapped at every collision, and then either leaves or takes this step, on 15 sites a nm².", "collisions_per_site_and_s_at_10_Pa": [5800.0, 5300.0, 4900.0], "log10_chance_per_collision": {"rev-vdW-DF2": [0.0, 0.0, 0.0], "r²SCAN+rVV10": [0.0, 0.0, 0.0], "optB88-vdW": [0.0, 0.0, 0.0], "RPBE": [0.0, 0.0, 0.0], "range": [0.0, 0.0, 0.0], "range_without_RPBE": [0.0, 0.0, 0.0]}}}, "in_rev-vdW-DF2": {"apart": {"AlF2I*": "Al to 4 Al and 1 Ta; F to 1 Al (×2)", "AlFI*": "Al to 4 Al and 1 Ta; F to 1 Al", "F*": "F to 2 Al"}, "along_the_path": {"before": {"eV_against_the_top_on_the_structures_mesh": -0.74, "parting_Al1–F2_Å": 1.83, "bonded": "Al to 4 Al and 1 Ta; F to 1 Al (×2)"}, "top": {"eV_against_the_top_on_the_structures_mesh": 0.0, "parting_Al1–F2_Å": 2.64, "bonded": "Al to 4 Al and 1 Ta; F to 2 Al; F to 1 Al"}, "after": {"eV_against_the_top_on_the_structures_mesh": -0.06, "parting_Al1–F2_Å": 2.91, "bonded": "Al to 4 Al and 1 Ta; F to 2 Al; F to 1 Al"}}, "at_the_top": {"bonds_to_the_slab_Å": {"Al1–Ta(s)": [2.63], "Al1–Al(s)": [2.79, 2.81, 3.02, 3.12], "F2–Al(s)": [1.81, 2.3], "F3–Al(s)": [1.95]}, "own_bonds_Å": {"Al1–F3": 1.84, "Al1–I4": 2.52}, "bader_charge_e": -1.32, "bader_charges_e": {"Al1": 1.3, "F2": -0.97, "F3": -0.97, "I4": -0.69}, "work_function_eV": {"clean": 4.01, "with_it": 4.42}, "d_band_centre_of_the_bonded_atoms_when_clean_eV": 0.47, "largest_move_of_a_slab_atom_Å": 0.14, "wavenumbers_cm-1": "112i 24 28 77 119 137 183 196 265 386 419 482", "structure_Å": "Al1 0.00 0.00 1.38; F2 0.41 2.60 1.54; F3 1.26 -1.24 1.89; I4 -1.55 0.23 3.36; Ta(s) 0.06 0.20 -1.24; Al(s) 1.50 -1.98 0.11; Al(s) -1.30 2.36 0.03; Al(s) -1.34 -2.00 -0.08; Al(s) 1.49 2.42 0.09"}}, "notes": ["No barrier was sought between the gas and its adsorbed state.", "In optB88-vdW the top lies below the reactants or the products, so the barrier is only the rise to the higher of those."], "run_times": ["a search for a fragment's poses with the learned potential PET-MAD (88 atoms): 455 s on 16 vCPUs (AMD EPYC).", "a search for a step's saddles with the learned potential PET-MAD (88 atoms): 414 s on 16 vCPUs (AMD EPYC).", "rev-vdW-DF2 search for a saddle and its ends in our DFT code, with the learned potential PET-MAD choosing the steps, 2 runs (88 atoms): 224 to 473 s each on 16 vCPUs (AMD EPYC).", "rev-vdW-DF2 relaxation of a slab in our DFT code (84 atoms): 35 s on 16 vCPUs (AMD EPYC).", "rev-vdW-DF2 single point on a slab in our DFT code, with a search for lower electronic states, 3 runs (84 to 88 atoms): 18 to 240 s each on 16 vCPUs (AMD EPYC).", "r²SCAN+rVV10 single point on a slab in our DFT code, with a search for lower electronic states, 2 runs (84 to 88 atoms): 126 to 268 s each on 16 vCPUs (AMD EPYC).", "optB88-vdW single point on a slab in our DFT code, with a search for lower electronic states, 2 runs (84 to 88 atoms): 29 to 46 s each on 16 vCPUs (AMD EPYC).", "RPBE single point on a slab in our DFT code, with a search for lower electronic states, 2 runs (84 to 88 atoms): 28 to 36 s each on 16 vCPUs (AMD EPYC).", "searches for saddles and their ends with a learned potential, and not DFT (88 atoms): 13 s on one shared H100.", "rev-vdW-DF2 force constants of an adsorbate by finite differences in our DFT code (88 atoms): 341 s on 16 vCPUs (AMD EPYC)."]}